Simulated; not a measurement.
{"formula": "SiC", "space_group": "F-43m", "property": "the optical frequencies, with the atoms that move in each", "method": {"name": "lattice dynamics at Γ, starting from the crystal as relaxed in RPBE", "program": "our DFT code", "run_in": "RPBE", "as_run": ["Our DFT code calculated the vibrations at Γ by perturbation theory in RPBE, for the relaxed crystal."], "in_general": "The harmonic frequencies at the zone centre of the primitive cell are calculated in the ground state's own method and magnetic order, for a metal or an insulator. They leave out the longitudinal shift, anharmonicity and the rest of the zone, so they can't show that a crystal is stable. Against 15 or more crystals' measurements, r²SCAN's and HSE06's highest frequency was typically 2 or 3% off, more if soft. Our DFT code gives the force constants, or VASP the forces on displaced atoms, from which our own scripts take them. The scripts impose the crystal's symmetry and the acoustic sum rule, and find the modes."}, "notes": ["Our DFT code calculated the vibrations at Γ by perturbation theory in RPBE, for the relaxed crystal."], "structure": {"cell": {"a": 4.402}, "sites": [["Si", "4a", 0, 0, 0], ["C", "4c", 0.25, 0.25, 0.25]], "relaxed_in": "RPBE", "starting_structure": "a measured one from the Crystallography Open Database"}, "values": {"lowest_optical_vibration_at_Γ_in_cm⁻¹": 766, "highest_vibration_at_Γ_without_the_longitudinal_shift_in_cm⁻¹": 766}, "notes_on_the_results": {"notes": ["Optical vibrations at Γ in cm⁻¹: 766 (×3). Its kinetic energy is 70% C and 30% Si. In a polar crystal these are the transverse frequencies.", "Each element's frequency in cm⁻¹, if one of its atoms moved in every primitive cell, all in step, with the other atoms held, as a root mean square over sites and directions: Si 420 and C 641. That leaves out the forces between an atom and its own copies, the nearest 3.1 Å away, so an atom that moved alone could be far faster. The root mean square of all the frequencies at Γ, with the three acoustic ones as zero, is 542 cm⁻¹."]}, "run_times": {"this_calculation": ["Our DFT code, RPBE DFPT Γ-point phonons with their ground state (2 atoms, 432 k-points): 9 s on 4 vCPUs (Intel Xeon)."]}}